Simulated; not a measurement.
{"formula": "MgHf", "space_group": "P4/nmm", "property": "plasma frequency and Fermi velocity", "method": {"name": "r²SCAN", "program": "The DFT code and BoltzTraP2 26.3.1", "known_error": "In our tests on 28 metals, its plasma frequencies missed the measured ones by 13% in the median and were mostly too high, most of all in the magnets Fe and FeSn, at 1.7 and 2.6 times the measured."}, "notes": ["BoltzTraP2 interpolated the bands from 1360 irreducible k-points. The sums over the Fermi surface are at 300 K, without spin–orbit coupling. The plasma frequency is Drude's, unscreened. All electrons are taken to have one mean free path λ, which isn't calculated. Correlations that make electrons heavier are left out."], "structure": {"origin_choice": 2, "cell": {"a": 3.056, "c": 9.624}, "sites": [["Mg", "2c", 0.25, 0.25, 0.1263], ["Hf", "2c", 0.25, 0.25, 0.6114]], "relaxed_in": "r²SCAN", "starting_structure": "a calculated one from the Alexandria database"}, "values": {"plasma_frequency_eV": 3.95, "rms_fermi_velocity_1e5_m_per_s": 6.15, "resistivity_times_mean_free_path_1e-16_ohm_m2": 21.2, "lowest_plasma_frequency_eV": 2.92, "highest_plasma_frequency_eV": 4.37, "resistivity_times_mean_free_path_along_best_axis_1e-16_ohm_m2": 17.0, "resistivity_times_mean_free_path_along_worst_axis_1e-16_ohm_m2": 41.9}, "ground_state": {"method": "r²SCAN", "program": "dft", "energy_above_hull_meV_per_atom": 0, "magnetic_order": "none"}, "notes_on_the_results": {"notes": ["The plasma frequency is 4.37 eV in the ab plane and 2.92 along c, with a root mean square of 3.95. On their own k-mesh, these sums have 0.35 states per eV and atom at the Fermi level.", "The resistivity times λ is 17.0 × 10⁻¹⁶ Ω m² in the ab plane and 41.9 along c, with a harmonic mean of 21.2."]}, "run_times": {"this_property": ["r²SCAN single point with band energies, 6 runs (4 atoms, 486 k-points): from 12 s (bands at 90 k-points) to 22 s (bands at 528 k-points) on 4 vCPUs (AMD EPYC), summing to 99 s.", "r²SCAN single point with band energies (4 atoms, 486 k-points, bands at 1,360 k-points): 15 s on 16 vCPUs (AMD EPYC).", "BoltzTraP2, band interpolation and Boltzmann transport, 4 runs (4 atoms, 4 bands): from 7 s (216 irreducible k-points) to 18 s (1,360 irreducible k-points) on 4 vCPUs (AMD EPYC), summing to 44 s.", "Together these used 14 vCPU-minutes."]}}